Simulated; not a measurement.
{"formula": "Ba3Pd4Ag2", "space_group": "C2/m", "property": "electric field gradients and quadrupole couplings", "method": {"name": "r²SCAN", "program": "our DFT code", "known_error": "In our tests on 74 crystals, 83 quadrupole couplings of various elements lay typically 10% from the measured ones, and within 25% four times in five, though small ones can be far off."}, "notes": ["The gradients are for atoms at rest. Vzz is the tensor's principal value of largest size. A coupling is the size of eQVzz/h, for the isotope's tabulated quadrupole moment Q (Stone, IAEA, INDC(NDS)-0833, 2021). A site's number counts its element's sites in the structure's order."], "caution": "Some of these results are doubtful; see the notes after them.", "values": {"sites": {"Ba1": {"Vzz_1e21_V_per_m2": -6.54, "asymmetry": 0.15, "Vzz_axis": "at 45° to its shortest bond (to Pd)", "isotope": "137Ba", "quadrupole_coupling_size_MHz": 37.3, "highest_NQR_line_MHz": 18.7}, "Ba2": {"Vzz_1e21_V_per_m2": -5.28, "asymmetry": 0.06, "Vzz_axis": "at 45° to its shortest bond (to Pd)", "isotope": "137Ba", "quadrupole_coupling_size_MHz": 30.1, "highest_NQR_line_MHz": 15.1}, "Pd1": {"Vzz_1e21_V_per_m2": 5.87, "asymmetry": 0.15, "isotope": "105Pd", "quadrupole_coupling_size_MHz": 93.6, "highest_NQR_line_MHz": 28.0}, "Pd2": {"Vzz_1e21_V_per_m2": 5.24, "asymmetry": 0.04, "isotope": "105Pd", "quadrupole_coupling_size_MHz": 83.7, "highest_NQR_line_MHz": 25.1}, "Ag": {"Vzz_1e21_V_per_m2": 11.7, "asymmetry": 0.03}}}, "structure": {"cell": {"a": 11.911, "b": 4.615, "c": 9.118, "beta": 103.77}, "sites": [["Ba", "2a", 0, 0, 0], ["Ba", "4i", 0.339, 0, 0.3272], ["Pd", "4i", 0.0591, 0, 0.3939], ["Pd", "4i", 0.2772, 0, 0.9484], ["Ag", "4i", 0.3827, 0, 0.7192]], "relaxed_in": "r²SCAN", "starting_structure": "a calculated one from the Alexandria database"}, "ground_state": {"method": "r²SCAN", "program": "our DFT code", "energy_above_hull_meV_per_atom": 94, "magnetic_order": "none"}, "notes_on_the_results": {"notes": ["The gradient at Pd1 and Pd2 is what is left of large parts that cancel. In our repeats of gradients over 0.3 × 10²¹ V/m² that passed our other checks, our DFT code's and VASP's sizes differed by over a quarter at 3 of 36 sites of Pd and 12 of 55 of Pt.", "At Pd1, Pd2 and Ag, a coarser mesh of k-points may change the gradient by up to a quarter, or by 0.04 × 10²¹ V/m² where it is small."]}, "run_times": {"this_property": ["Our DFT code, r²SCAN single point with electric field gradients, 2 runs (9 atoms): 36 s (768 k-points) and 2.0 min (1,728 k-points) on 16 vCPUs (Intel Xeon)."]}}